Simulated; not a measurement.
{"formula": "WO3", "space_group": "P4/nmm", "property": "spin–orbit splittings at the band edges", "method": {"name": "r²SCAN with spin–orbit coupling", "program": "dft", "known_error": "In our tests on 11 semiconductors with no atom heavier than tellurium, r²SCAN's split-off energies were typically 5% under the measured ones (in Carrier and Wei, arXiv:cond-mat/0403409), while its gaps are usually too narrow, and its spin splittings have had only one test against measurement (Sakano et al., arXiv:1205.3005)."}, "notes": ["The bands, and so the gap, were made self-consistent with spin–orbit coupling, with no atom moved.", "The crystal has an inversion, which with time reversal keeps every level twofold, so no band's spins are split.", "The remaining notes are on the crystal's structure and ground state.", "A real form can lie above another if it is made at high pressure or temperature. DFT can also misrank two forms, as r²SCAN puts rutile above anatase, and hcp Co above bcc."], "caution": "The crystal's structure or ground state is in some doubt; see the notes after the results.", "values": {"r²SCAN_gap_without_the_coupling_eV": 0.94, "r²SCAN_gap_with_the_coupling_eV": 0.89, "valence_top_at": "Z", "conduction_bottom_at": "Γ", "valence_spin_splitting_meV": 0, "valence_spin_splitting_coefficient_α_eV_Å": 0, "conduction_spin_splitting_meV": 0, "conduction_spin_splitting_coefficient_α_eV_Å": 0}, "measured": ["Measured on WO3 (phase not stated): band gap 2.8 eV (indirect, approximate).", "Measured on WO3 (P21/c): band gap 2.7 eV (n-type)."], "structure": {"origin_choice": 2, "cell": {"a": 5.301, "c": 3.969}, "sites": [["W", "2c", 0.25, 0.25, 0.0699], ["O", "2c", 0.25, 0.25, 0.5082], ["O", "4d", 0, 0, 0]], "relaxed_in": "r²SCAN", "starting_structure": "a calculated one from the Materials Project"}, "ground_state": {"method": "r²SCAN", "program": "dft", "energy_above_hull_meV_per_atom": 10, "magnetic_order": "none"}, "notes_on_the_results": {"notes": ["Without the coupling, neither edge is a threefold level that lies clear of the other bands, so no split-off energy is given.", "The remaining notes are on the crystal's structure and ground state.", "The crystal lies 10 meV per atom above another structure of this formula, a measured one (COD 2106293) in space group P-1.", "At its size, the gap in r²SCAN is typically 20 to 40% too narrow, by our tests, and can be under half the real one."]}, "run_times": {"this_property": ["r²SCAN+SOC single point with band energies (8 atoms, 175 k-points, with a search for the band edges): 33 s on 16 vCPUs (AMD EPYC)."]}}